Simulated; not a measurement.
{"material": "Ag(111) on W₂B(101) (CuAl₂ structure)", "family": "metal films on borides", "design": {"metal": "Ag(111)", "substrate": "W2B(101)"}, "interface": "Ag(111) on W₂B(101) (CuAl₂ structure)", "metal_structure": "fcc", "model": "A clean film on a clean face, at 0 K. It is strained to a common cell with at least six of its atoms to a layer, and never to a smaller one or a multiple of that, even where the two lattices match, so it usually meets the face at many different sites. The work of adhesion is the work to part them, or twice the metal's surface energy if that is less. The contact angle follows from it by the Young–Dupré equation.", "method": "r²SCAN+rVV10 with PAW at 450 eV, in the DFT code. The learned potential PET-MAD searched for the face's reconstruction and the film's placing, and DFT relaxed the lowest that it found, with the ceramic's lower half held and the film's outer layers rigid. There is no dipole correction. Each material's crystal and surface energy, and an insulator's band edges, were calculated once beforehand, and aren't among this design's timed runs.", "check_against_measurements": {"summary": "The work of adhesion was compared with published wetting, mostly read at second hand (Samsonov 1973, Passerone 2006 and 2007, and others). Nearly all is of liquid drops, whose works were divided by 0.78, the median ratio of the liquids' measured tensions to the calculated surface energies. On 18 pairs, changes were 1.21 J/m² off, against 1.36 for predicting none. All 18 were calculated to wet fully, though 13 were measured at over 90°, perhaps on oxidised faces. Each value is then twice the metal's surface energy, whatever the substrate. With one disputed pair, Cu on TiB₂, the method is no better than predicting no change. The height is unchecked. Those pairs are all on TiB₂, ZrB₂ and HfB₂, so the other borides are unchecked, as are films of Sb, Bi and compounds.", "properties": {"work of adhesion": {"bar": "missed, with an error in a change of 1.21 J/m² where at most 0.45 was allowed, and 55% of signs right where 80% were needed", "least_change_taken_as_resolved": "1.3 J/m²"}}}, "known_limit": "The work to part is the strained film's, while the metal's surface energy is the unstrained one. The contact angle, the cap on the work of adhesion and any interface energy therefore mix the two, and may be biased where the strain changes the film's area by over 5%, as it does in this cell. The size of that bias wasn't calculated.", "work_of_adhesion_J_per_m2": 2.48, "work_to_part_J_per_m2": 2.87, "work_to_part_before_sides_relax_J_per_m2": 3.17, "work_to_part_by_PET_MAD_J_per_m2": 2.18, "given_back_as_sides_relax_J_per_m2": {"film": 0.17, "ceramic": 0.13}, "contact_angle_degrees": 0, "metal_surface_energy_J_per_m2": 1.24, "ceramic_surface_energy_mean_of_both_faces_J_per_m2": 3.9, "first_layer_above_highest_ceramic_atom_angstrom": 2.21, "first_layer_to_nearest_ceramic_atom": {"Ag–W": {"least_angstrom": 2.67, "mean_angstrom": 2.82, "film_atoms": 12, "film_atoms_near_the_least": 11, "near_means_within_angstrom": 0.35}, "Ag–B": {"least_angstrom": 2.31, "mean_angstrom": 3.17, "film_atoms": 12, "film_atoms_near_the_least": 2, "near_means_within_angstrom": 0.35}}, "in_the_top_angstrom_of_a_cell_of_the_bare_face": "2 W and 1 B", "area_angstrom2": 81.1, "film_principal_strains": [-0.0243, -0.0369], "angle_as_laid_between_film_shortest_in_plane_bond_and_face_shortest_repeat_degrees": 7.6, "k_mesh": [5, 2, 1], "crystals": ["W₂B is indexed in I4/mcm, with a = 5.551 Å, c = 4.748 Å, as DFT relaxed it. It started from the Crystallography Open Database's entry 1511333, which PET-MAD relaxed first."], "structure_relaxed_by_PET_MAD": {"cell_angstrom": [[3.358, 4.42, 0.0], [-11.632, 8.839, 0.0], [0.0, 0.0, 29.952]], "elements": ["W", "W", "W", "W", "B", "B", "B", "B", "W", "W", "W", "W", "W", "W", "W", "W", "B", "B", "B", "B", "W", "W", "W", "W", "W", "W", "W", "W", "B", "B", "B", "B", "W", "W", "W", "W", "W", "W", "W", "W", "B", "B", "B", "B", "W", "W", "W", "W", "W", "W", "W", "W", "B", "B", "B", "B", "W", "W", "W", "W", "W", "W", "W", "W", "B", "B", "B", "B", "W", "W", "W", "W", "Ag", "Ag", "Ag", "Ag", "Ag", "Ag", "Ag", "Ag", "Ag", "Ag", "Ag", "Ag", "Ag", "Ag", "Ag", "Ag", "Ag", "Ag", "Ag", "Ag", "Ag", "Ag", "Ag", "Ag", "Ag", "Ag", "Ag", "Ag", "Ag", "Ag", "Ag", "Ag", "Ag", "Ag", "Ag", "Ag", "Ag", "Ag", "Ag", "Ag", "Ag", "Ag", "Ag", "Ag", "Ag", "Ag", "Ag", "Ag"], "positions_angstrom": [[-3.309, 8.253, 5.5], [-7.897, 8.253, 5.5], [2.507, 3.834, 5.5], [-2.08, 3.834, 5.5], [-5.526, 7.701, 5.567], [-10.113, 7.701, 5.567], [0.29, 3.282, 5.567], [-4.297, 3.282, 5.567], [-4.447, 5.588, 5.92], [-5.675, 10.007, 5.92], [-10.263, 10.007, 5.92], [0.141, 5.588, 5.92], [-2.14, 6.293, 7.037], [-6.728, 6.293, 7.037], [-7.956, 10.713, 7.037], [-0.912, 1.873, 7.037], [-6.781, 8.662, 7.468], [-11.368, 8.662, 7.468], [-0.965, 4.243, 7.468], [-5.552, 4.243, 7.468], [-4.476, 8.066, 7.722], [-9.063, 8.066, 7.722], [1.34, 3.646, 7.722], [-3.247, 3.646, 7.722], [-4.463, 5.702, 8.917], [-5.691, 10.122, 8.917], [-10.279, 10.122, 8.917], [0.125, 5.702, 8.917], [-2.171, 5.136, 9.205], [-6.758, 5.136, 9.205], [-7.987, 9.555, 9.205], [-0.942, 0.716, 9.205], [-2.247, 7.495, 9.494], [-6.834, 7.495, 9.494], [-8.063, 11.915, 9.494], [-1.018, 3.076, 9.494], [-4.546, 8.107, 10.74], [-9.138, 8.095, 10.75], [1.267, 3.68, 10.746], [-3.314, 3.688, 10.76], [-3.356, 6.03, 11.002], [-7.937, 6.017, 10.969], [-9.172, 10.434, 10.976], [-2.123, 1.598, 10.979], [-5.657, 5.495, 11.326], [-6.893, 9.915, 11.324], [0.15, 1.07, 11.328], [-1.069, 5.499, 11.33], [-2.34, 7.558, 12.519], [-6.958, 7.547, 12.496], [-8.188, 11.954, 12.511], [-1.133, 3.125, 12.509], [-4.696, 7.028, 12.871], [-5.952, 11.428, 12.928], [1.098, 2.591, 12.903], [-0.114, 7.037, 12.94], [-3.409, 4.984, 13.183], [-4.689, 9.386, 13.149], [-9.256, 9.372, 13.15], [1.133, 4.962, 13.165], [-5.744, 5.595, 14.388], [-7.004, 9.935, 14.452], [0.059, 1.098, 14.411], [-1.143, 5.55, 14.445], [-5.744, 7.868, 14.464], [-6.939, 12.23, 14.412], [0.107, 3.41, 14.473], [-1.108, 7.832, 14.473], [-3.457, 7.474, 14.809], [-7.994, 7.305, 14.84], [-9.257, 11.74, 14.837], [-2.134, 2.896, 14.858], [-4.828, 7.4, 17.246], [-3.166, 9.676, 17.089], [-5.83, 10.214, 17.173], [-8.579, 10.536, 17.257], [-4.143, 12.454, 17.408], [-6.925, 12.782, 16.694], [-9.652, 13.274, 17.185], [-12.572, 13.456, 17.186], [-7.974, 15.44, 17.061], [-10.916, 15.688, 17.467], [-1.969, 7.174, 17.187], [-0.264, 9.377, 16.345], [-3.482, 6.628, 19.619], [-1.787, 8.845, 19.538], [-4.591, 9.186, 19.608], [-7.356, 9.59, 19.728], [-2.912, 11.381, 19.696], [-5.706, 11.792, 19.638], [-8.458, 12.168, 19.61], [-11.22, 12.539, 19.588], [-6.786, 14.358, 19.56], [-9.529, 14.752, 19.698], [-12.358, 15.099, 19.731], [-10.663, 17.336, 19.68], [-2.204, 5.659, 22.099], [-0.525, 7.869, 22.099], [-3.303, 8.237, 22.099], [-6.081, 8.605, 22.099], [-1.624, 10.447, 22.099], [-4.402, 10.815, 22.099], [-7.18, 11.183, 22.099], [-9.959, 11.552, 22.099], [-5.501, 13.393, 22.099], [-8.28, 13.762, 22.099], [-11.058, 14.13, 22.099], [-9.378, 16.34, 22.099], [-4.789, 7.623, 24.452], [-3.11, 9.833, 24.452], [-5.888, 10.201, 24.452], [-8.666, 10.57, 24.452], [-4.209, 12.411, 24.452], [-6.987, 12.779, 24.452], [-9.765, 13.148, 24.452], [-12.544, 13.516, 24.452], [-8.086, 15.357, 24.452], [-10.864, 15.726, 24.452], [-2.011, 7.255, 24.452], [-0.331, 9.465, 24.452]]}, "structure_relaxed_by_DFT": {"cell_angstrom": [[3.358, 4.42, 0.0], [-11.632, 8.839, 0.0], [0.0, 0.0, 29.952]], "elements": ["W", "W", "W", "W", "B", "B", "B", "B", "W", "W", "W", "W", "W", "W", "W", "W", "B", "B", "B", "B", "W", "W", "W", "W", "W", "W", "W", "W", "B", "B", "B", "B", "W", "W", "W", "W", "W", "W", "W", "W", "B", "B", "B", "B", "W", "W", "W", "W", "W", "W", "W", "W", "B", "B", "B", "B", "W", "W", "W", "W", "W", "W", "W", "W", "B", "B", "B", "B", "W", "W", "W", "W", "Ag", "Ag", "Ag", "Ag", "Ag", "Ag", "Ag", "Ag", "Ag", "Ag", "Ag", "Ag", "Ag", "Ag", "Ag", "Ag", "Ag", "Ag", "Ag", "Ag", "Ag", "Ag", "Ag", "Ag", "Ag", "Ag", "Ag", "Ag", "Ag", "Ag", "Ag", "Ag", "Ag", "Ag", "Ag", "Ag", "Ag", "Ag", "Ag", "Ag", "Ag", "Ag", "Ag", "Ag", "Ag", "Ag", "Ag", "Ag"], "positions_angstrom": [[-3.309, 8.253, 5.5], [-7.897, 8.253, 5.5], [2.507, 3.834, 5.5], [-2.08, 3.834, 5.5], [-5.526, 7.701, 5.567], [-10.113, 7.701, 5.567], [0.29, 3.282, 5.567], [-4.297, 3.282, 5.567], [-4.447, 5.588, 5.92], [-5.675, 10.007, 5.92], [-10.263, 10.007, 5.92], [0.141, 5.588, 5.92], [-2.14, 6.293, 7.037], [-6.728, 6.293, 7.037], [-7.956, 10.713, 7.037], [-0.912, 1.873, 7.037], [-6.781, 8.662, 7.468], [-11.368, 8.662, 7.468], [-0.965, 4.243, 7.468], [-5.552, 4.243, 7.468], [-4.476, 8.066, 7.722], [-9.063, 8.066, 7.722], [1.34, 3.646, 7.722], [-3.247, 3.646, 7.722], [-4.463, 5.702, 8.917], [-5.691, 10.122, 8.917], [-10.279, 10.122, 8.917], [0.125, 5.702, 8.917], [-2.171, 5.136, 9.205], [-6.758, 5.136, 9.205], [-7.987, 9.555, 9.205], [-0.942, 0.716, 9.205], [-2.247, 7.495, 9.494], [-6.834, 7.495, 9.494], [-8.063, 11.915, 9.494], [-1.018, 3.076, 9.494], [-4.548, 8.108, 10.739], [-9.138, 8.103, 10.746], [1.266, 3.69, 10.745], [-3.318, 3.695, 10.76], [-3.358, 6.027, 10.986], [-7.939, 6.014, 10.952], [-9.179, 10.43, 10.961], [-2.131, 1.598, 10.971], [-5.667, 5.518, 11.32], [-6.899, 9.936, 11.314], [0.143, 1.089, 11.319], [-1.08, 5.516, 11.325], [-2.347, 7.558, 12.498], [-6.962, 7.552, 12.464], [-8.188, 11.953, 12.471], [-1.136, 3.127, 12.486], [-4.701, 7.052, 12.866], [-5.958, 11.452, 12.925], [1.104, 2.607, 12.895], [-0.117, 7.047, 12.925], [-3.421, 4.987, 13.162], [-4.698, 9.398, 13.119], [-9.253, 9.384, 13.134], [1.133, 4.96, 13.146], [-5.748, 5.588, 14.331], [-7.001, 9.926, 14.413], [0.065, 1.082, 14.35], [-1.155, 5.544, 14.401], [-5.752, 7.853, 14.435], [-6.953, 12.222, 14.374], [0.081, 3.397, 14.438], [-1.125, 7.83, 14.456], [-3.487, 7.476, 14.798], [-8.016, 7.32, 14.822], [-9.279, 11.782, 14.821], [-2.166, 2.909, 14.831], [-4.828, 7.391, 17.217], [-3.166, 9.671, 16.988], [-5.834, 10.195, 17.079], [-8.582, 10.521, 17.181], [-4.147, 12.436, 17.362], [-6.927, 12.778, 16.618], [-9.632, 13.274, 17.145], [-12.568, 13.474, 17.087], [-7.973, 15.449, 16.952], [-10.883, 15.685, 17.422], [-1.958, 7.171, 17.119], [-0.285, 9.383, 16.302], [-3.477, 6.635, 19.548], [-1.787, 8.849, 19.431], [-4.598, 9.197, 19.509], [-7.366, 9.582, 19.645], [-2.912, 11.383, 19.63], [-5.725, 11.787, 19.546], [-8.466, 12.16, 19.524], [-11.235, 12.538, 19.479], [-6.792, 14.355, 19.458], [-9.528, 14.744, 19.633], [-12.354, 15.104, 19.64], [-10.666, 17.346, 19.595], [-2.202, 5.66, 21.973], [-0.523, 7.869, 21.973], [-3.301, 8.238, 21.973], [-6.079, 8.606, 21.973], [-1.622, 10.447, 21.973], [-4.4, 10.816, 21.973], [-7.178, 11.184, 21.973], [-9.956, 11.552, 21.973], [-5.499, 13.394, 21.973], [-8.277, 13.762, 21.973], [-11.056, 14.13, 21.973], [-9.376, 16.34, 21.973], [-4.787, 7.624, 24.326], [-3.108, 9.834, 24.326], [-5.886, 10.202, 24.326], [-8.664, 10.57, 24.326], [-4.206, 12.412, 24.326], [-6.985, 12.78, 24.326], [-9.763, 13.148, 24.326], [-12.541, 13.516, 24.326], [-8.084, 15.358, 24.326], [-10.862, 15.726, 24.326], [-2.008, 7.256, 24.326], [-0.329, 9.465, 24.326]]}, "work_of_adhesion_is_capped": "The calculated work to part is larger than the metal's own work of cohesion, so the work of adhesion is the latter. The work to part is the interface's, and a margin of under about 0.1 J/m² doesn't settle which would break first.", "run_times": ["search of a film's placings with PET-MAD (120 atoms): 109 s on 16 vCPUs (AMD EPYC).", "r²SCAN+rVV10 relaxation of a slab, 5 runs (48 to 120 atoms): 52 to 754 s each on 16 vCPUs (AMD EPYC, Intel Xeon)."]}